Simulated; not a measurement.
{"formula": "Ca6Co3ScO12", "space_group": "C2", "property": "infrared spectrum", "method": {"name": "r²SCAN+U (U = 2.3 eV on Co), from the harmonic vibrations at Γ and the Born charges, with those charges from Berry phases, and with the electronic permittivity in HSE06", "program": "dft", "known_error": "In our tests of r²SCAN on 200 measured infrared and Raman lines of 41 crystals, half of the frequencies were within 1.6% and nine in ten within 7%, soft ones worst, but no intensity was compared with a measurement; none of those tests was on a magnet."}, "notes": ["In our tests HSE06's electronic permittivity was 5% below the measured one in MnO, and 7 to 25% below PBEsol+U's in four oxides.", "By symmetry, the optical modes are 30A + 33B, seen in both Raman and infrared spectra.", "Only a few kinds of bond are examined in naming a mode's motion, so it may also stretch others.", "The lines are at their harmonic, transverse frequencies. Stability away from Γ wasn't calculated. Intensities are areas, averaged over directions and for a mole of the formula as it's written. A relative one has the largest as 100. Brackets give the direction of the field that is absorbed. Only the main shares of the kinetic energy are given.", "The remaining notes are on the crystal's structure and ground state.", "In our tests on oxides, the gap in r²SCAN with a U missed measured ones by 0.5 eV on average, and was about as often too wide as too narrow.", "r²SCAN+U can choose the wrong magnetic order, or give one to a crystal that really has none.", "With a U, an order of the d orbitals can distort a crystal far more than it really does."], "caution": "Some of these results are doubtful; see the notes after them.", "structure": {"cell": {"a": 8.721, "b": 9.086, "c": 6.317, "beta": 93.45}, "sites": [["Ca", "2a", 0, 0, 0], ["Ca", "2b", 0, 0.7608, 0.5], ["Ca", "4c", 0.1817, 0.4484, 0.6335], ["Ca", "4c", 0.1831, 0.3184, 0.1308], ["Co", "2a", 0, 0.6377, 0], ["Co", "4c", 0.2482, 0.6312, 0.2496], ["Sc", "2b", 0, 0.1312, 0.5], ["O", "4c", 0.0611, 0.2318, 0.7944], ["O", "4c", 0.0612, 0.5308, 0.2919], ["O", "4c", 0.1239, 0.7959, 0.1597], ["O", "4c", 0.1262, 0.9646, 0.6631], ["O", "4c", 0.2194, 0.5678, 0.9614], ["O", "4c", 0.2271, 0.1971, 0.4596]], "relaxed_in": "r²SCAN+U (U = 2.3 eV on Co)", "starting_structure": "a calculated one from the Materials Project"}, "values": {"infrared_active_lines": 63, "strongest_line_cm-1": 475, "its_intensity_km_per_mol": 1590, "total_intensity_km_per_mol": 15102, "highest_polar_longitudinal_frequency_cm-1": 678, "lines": [{"frequency_cm-1": 17, "symmetry": "B (⊥ b)", "relative_intensity": 22, "raman_active": true, "kinetic_energy": "Co 47%, O 29%, Ca 23%"}, {"frequency_cm-1": 156, "symmetry": "A (∥ b)", "relative_intensity": 0, "raman_active": true, "kinetic_energy": "Co 40%, Ca 29%, O 18%"}, {"frequency_cm-1": 171, "symmetry": "B (⊥ b)", "relative_intensity": 3, "raman_active": true, "kinetic_energy": "Ca 82%"}, {"frequency_cm-1": 177, "symmetry": "B (⊥ b)", "relative_intensity": 7, "raman_active": true, "kinetic_energy": "Ca 72%, O 15%"}, {"frequency_cm-1": 183, "symmetry": "A (∥ b)", "relative_intensity": 0, "raman_active": true, "kinetic_energy": "Ca 97%"}, {"frequency_cm-1": 188, "symmetry": "B (⊥ b)", "relative_intensity": 0, "raman_active": true, "kinetic_energy": "Ca 88%"}, {"frequency_cm-1": 188, "symmetry": "A (∥ b)", "relative_intensity": 0, "raman_active": true, "kinetic_energy": "Ca 92%"}, {"frequency_cm-1": 189, "symmetry": "B (⊥ b)", "relative_intensity": 5, "raman_active": true, "kinetic_energy": "Ca 83%"}, {"frequency_cm-1": 193, "symmetry": "B (⊥ b)", "relative_intensity": 18, "raman_active": true, "kinetic_energy": "Ca 55%, Co 28%, O 16%"}, {"frequency_cm-1": 194, "symmetry": "A (∥ b)", "relative_intensity": 0, "raman_active": true, "kinetic_energy": "Ca 77%"}, {"frequency_cm-1": 197, "symmetry": "B (⊥ b)", "relative_intensity": 4, "raman_active": true, "kinetic_energy": "Ca 44%, O 28%, Co 21%"}, {"frequency_cm-1": 201, "symmetry": "A (∥ b)", "relative_intensity": 1, "raman_active": true, "kinetic_energy": "Co 43%, O 38%, Ca 18%"}, {"frequency_cm-1": 203, "symmetry": "B (⊥ b)", "relative_intensity": 9, "raman_active": true, "kinetic_energy": "O 48%, Co 26%, Ca 21%"}, {"frequency_cm-1": 213, "symmetry": "B (⊥ b)", "relative_intensity": 3, "raman_active": true, "kinetic_energy": "O 89%"}, {"frequency_cm-1": 221, "symmetry": "A (∥ b)", "relative_intensity": 26, "raman_active": true, "kinetic_energy": "Ca 47%, Co 27%, O 22%"}, {"frequency_cm-1": 229, "symmetry": "B (⊥ b)", "relative_intensity": 25, "raman_active": true, "kinetic_energy": "Ca 51%, Co 29%, O 16%"}, {"frequency_cm-1": 231, "symmetry": "A (∥ b)", "relative_intensity": 38, "raman_active": true, "kinetic_energy": "O 52%, Ca 28%"}, {"frequency_cm-1": 234, "symmetry": "B (⊥ b)", "relative_intensity": 7, "raman_active": true, "kinetic_energy": "Ca 64%, Co 20%"}, {"frequency_cm-1": 235, "symmetry": "A (∥ b)", "relative_intensity": 6, "raman_active": true, "kinetic_energy": "O 65%, Ca 33%"}, {"frequency_cm-1": 250, "symmetry": "B (⊥ b)", "relative_intensity": 5, "raman_active": true, "kinetic_energy": "Ca 78%"}, {"frequency_cm-1": 251, "symmetry": "B (⊥ b)", "relative_intensity": 55, "raman_active": true, "kinetic_energy": "Ca 59%, O 17%"}, {"frequency_cm-1": 251, "symmetry": "A (∥ b)", "relative_intensity": 2, "raman_active": true, "kinetic_energy": "Ca 60%, O 25%"}, {"frequency_cm-1": 254, "symmetry": "A (∥ b)", "relative_intensity": 50, "raman_active": true, "kinetic_energy": "Ca 53%, O 17%, Co 17%"}, {"frequency_cm-1": 263, "symmetry": "A (∥ b)", "relative_intensity": 2, "raman_active": true, "kinetic_energy": "Ca 57%, O 40%"}, {"frequency_cm-1": 271, "symmetry": "B (⊥ b)", "relative_intensity": 0, "raman_active": true, "kinetic_energy": "O 90%"}, {"frequency_cm-1": 282, "symmetry": "B (⊥ b)", "relative_intensity": 13, "raman_active": true, "kinetic_energy": "Ca 52%, O 40%"}, {"frequency_cm-1": 284, "symmetry": "A (∥ b)", "relative_intensity": 7, "raman_active": true, "kinetic_energy": "Ca 47%, O 46%"}, {"frequency_cm-1": 295, "symmetry": "A (∥ b)", "relative_intensity": 4, "raman_active": true, "kinetic_energy": "Ca 57%, O 36%"}, {"frequency_cm-1": 296, "symmetry": "B (⊥ b)", "relative_intensity": 14, "raman_active": true, "kinetic_energy": "Ca 52%, O 35%"}, {"frequency_cm-1": 302, "symmetry": "A (∥ b)", "relative_intensity": 0, "raman_active": true, "kinetic_energy": "Co 36%, O 34%, Ca 29%"}, {"frequency_cm-1": 311, "symmetry": "B (⊥ b)", "relative_intensity": 19, "raman_active": true, "kinetic_energy": "Ca 38%, O 35%, Co 25%"}, {"frequency_cm-1": 323, "symmetry": "A (∥ b)", "relative_intensity": 0, "raman_active": true, "kinetic_energy": "O 81%, Co 18%"}, {"frequency_cm-1": 350, "symmetry": "B (⊥ b)", "relative_intensity": 76, "raman_active": true, "kinetic_energy": "O 59%, Sc 28%"}, {"frequency_cm-1": 355, "symmetry": "A (∥ b)", "relative_intensity": 0, "raman_active": true, "kinetic_energy": "O 64%, Sc 18%"}, {"frequency_cm-1": 355, "symmetry": "B (⊥ b)", "relative_intensity": 97, "raman_active": true, "kinetic_energy": "O 61%, Sc 25%"}, {"frequency_cm-1": 373, "symmetry": "B (⊥ b)", "relative_intensity": 2, "raman_active": true, "kinetic_energy": "O 47%, Sc 20%, Ca 19%"}, {"frequency_cm-1": 384, "symmetry": "A (∥ b)", "relative_intensity": 0, "raman_active": true, "kinetic_energy": "O 67%"}, {"frequency_cm-1": 398, "symmetry": "B (⊥ b)", "relative_intensity": 2, "raman_active": true, "kinetic_energy": "O 79%, Co 17%"}, {"frequency_cm-1": 399, "symmetry": "A (∥ b)", "relative_intensity": 0, "raman_active": true, "kinetic_energy": "O 77%, Co 18%"}, {"frequency_cm-1": 412, "symmetry": "B (⊥ b)", "relative_intensity": 0, "raman_active": true, "kinetic_energy": "O 93%"}, {"frequency_cm-1": 413, "symmetry": "A (∥ b)", "relative_intensity": 0, "raman_active": true, "kinetic_energy": "O 94%"}, {"frequency_cm-1": 420, "symmetry": "A (∥ b)", "relative_intensity": 0, "raman_active": true, "kinetic_energy": "O 89%"}, {"frequency_cm-1": 425, "symmetry": "B (⊥ b)", "relative_intensity": 0, "raman_active": true, "kinetic_energy": "O 90%"}, {"frequency_cm-1": 434, "symmetry": "B (⊥ b)", "relative_intensity": 8, "raman_active": true, "kinetic_energy": "O 84%"}, {"frequency_cm-1": 439, "symmetry": "A (∥ b)", "relative_intensity": 6, "raman_active": true, "kinetic_energy": "O 94%"}, {"frequency_cm-1": 442, "symmetry": "B (⊥ b)", "relative_intensity": 34, "raman_active": true, "kinetic_energy": "O 75%, Co 20%"}, {"frequency_cm-1": 470, "symmetry": "B (⊥ b)", "relative_intensity": 22, "raman_active": true, "kinetic_energy": "O 84%"}, {"frequency_cm-1": 470, "symmetry": "A (∥ b)", "relative_intensity": 19, "raman_active": true, "kinetic_energy": "O 87%"}, {"frequency_cm-1": 475, "symmetry": "B (⊥ b)", "relative_intensity": 100, "raman_active": true, "kinetic_energy": "O 67%, Co 16%"}, {"frequency_cm-1": 515, "symmetry": "A (∥ b)", "relative_intensity": 0, "raman_active": true, "kinetic_energy": "O 96%", "motion": "stretches Co–O"}, {"frequency_cm-1": 532, "symmetry": "B (⊥ b)", "relative_intensity": 23, "raman_active": true, "kinetic_energy": "O 71%, Co 21%", "motion": "stretches Co–O"}, {"frequency_cm-1": 537, "symmetry": "A (∥ b)", "relative_intensity": 44, "raman_active": true, "kinetic_energy": "O 71%, Co 27%", "motion": "stretches Co–O"}, {"frequency_cm-1": 539, "symmetry": "B (⊥ b)", "relative_intensity": 32, "raman_active": true, "kinetic_energy": "O 79%, Co 19%", "motion": "stretches Co–O"}, {"frequency_cm-1": 544, "symmetry": "A (∥ b)", "relative_intensity": 6, "raman_active": true, "kinetic_energy": "O 94%", "motion": "stretches Co–O"}, {"frequency_cm-1": 545, "symmetry": "B (⊥ b)", "relative_intensity": 9, "raman_active": true, "kinetic_energy": "O 85%", "motion": "stretches Co–O"}, {"frequency_cm-1": 549, "symmetry": "A (∥ b)", "relative_intensity": 0, "raman_active": true, "kinetic_energy": "O 74%, Co 26%", "motion": "stretches Co–O"}, {"frequency_cm-1": 577, "symmetry": "A (∥ b)", "relative_intensity": 0, "raman_active": true, "kinetic_energy": "O 97%", "motion": "stretches Co–O"}, {"frequency_cm-1": 580, "symmetry": "B (⊥ b)", "relative_intensity": 4, "raman_active": true, "kinetic_energy": "O 93%", "motion": "stretches Co–O"}, {"frequency_cm-1": 584, "symmetry": "A (∥ b)", "relative_intensity": 48, "raman_active": true, "kinetic_energy": "O 76%, Co 20%", "motion": "stretches Co–O"}, {"frequency_cm-1": 585, "symmetry": "B (⊥ b)", "relative_intensity": 60, "raman_active": true, "kinetic_energy": "O 79%, Co 18%", "motion": "stretches Co–O"}, {"frequency_cm-1": 595, "symmetry": "A (∥ b)", "relative_intensity": 3, "raman_active": true, "kinetic_energy": "O 97%", "motion": "stretches Co–O"}, {"frequency_cm-1": 619, "symmetry": "B (⊥ b)", "relative_intensity": 0, "raman_active": true, "kinetic_energy": "O 97%", "motion": "stretches Co–O"}, {"frequency_cm-1": 653, "symmetry": "A (∥ b)", "relative_intensity": 0, "raman_active": true, "kinetic_energy": "O 99%", "motion": "stretches Co–O"}]}, "ground_state": {"method": "r²SCAN+U", "program": "dft", "energy_above_hull_meV_per_atom": 17, "magnetic_order": "antiferromagnetic", "kind_of_order_is_decided_in_this_method": false}, "notes_on_the_results": {"notes": ["The second strongest line, at 355 cm⁻¹, is 97% as strong as the strongest, so a small error could make them change places.", "The Born charges, as means over directions and each element's atoms, are 2.60 for Ca, 2.04 for Co, 3.58 for Sc and −2.11 for O. A line's dipole needn't follow from the mean Born charges, since their principal values run from 2.05 to 3.14 for Ca, from 1.26 to 4.91 for Co, from 2.36 to 6.02 for Sc and from −2.80 to −1.41 for O.", "The polar mode at 17 cm⁻¹ is so soft that a small error in the forces would move it far.", "The lowest vibration at Γ, at 17 cm⁻¹, is too near zero to tell whether the crystal would distort.", "In this method a strain lowers the structure's energy, so it is mechanically unstable, and these values are for it undistorted.", "The remaining notes are on the crystal's structure and ground state.", "The crystal's relaxation began in space group R32 with 22 atoms in the primitive cell, and didn't keep that symmetry."]}, "run_times": {"this_property": ["r²SCAN+U finite-difference Γ-point phonons with their ground state (44 atoms, 36 k-points, spin-polarised): 4.1 h on 16 vCPUs (Intel Xeon).", "r²SCAN+U single point with Berry-phase polarisation, 67 runs (44 atoms, 80 k-points, spin-polarised): 77 s to 10 min each on 16 vCPUs, summing to 5.2 h.", "HSE06 single point (44 atoms, 12 k-points, spin-polarised): 41 min on 16 vCPUs (Intel Xeon).", "HSE06 DFPT permittivity and Born charges with their ground state (44 atoms, 12 k-points, further k-points of its own for the field's response, spin-polarised): 24 min on 32 vCPUs (Intel Xeon).", "Together these used 172 vCPU-hours."]}}